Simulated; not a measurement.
{"formula": "LaIr3Ga2", "space_group": "P6/mmm", "property": "orbital make-up of the electronic states", "method": {"name": "r²SCAN, with Löwdin's projections of the states", "program": "our DFT code", "known_error": "In our tests on 61 crystals, our DFT code and VASP agreed within 0.05 eV on a centre and 1 point on a share nine times in ten, but another choice of orbitals often changes a share by 10 to 60% of itself, and typically moves a centre by 0.1 eV, or by 0.3 for an early metal's d and 0.7 for a metal's p."}, "notes": ["Our DFT code projects the states on free atoms' orbitals, made orthogonal by Löwdin's method, and our own script averages over energy, so counts and shares are approximate.", "A shell's centre is the mean energy of the middle 80% of its filled states, over all its element's atoms, and its marks are the means around their 10% and 90% points. Its count includes its share of the bonds, so a formally empty shell has one too.", "Energies are from the Fermi level, and states are counted down to −12 eV, or −17 for La 5d, Ga 4s and Ga 4p. A shell may have gaps between its marks, so its centre is a mean and needn't be a level. Weight in a distant band can pull a mark far out, and the centre too.", "Densities of states are of both spins, and are converged to about 5%, except beside narrow peaks and in dips. Those at the Fermi level are averaged over about 0.1 eV, so beside a steep edge they take in its tail.", "The rest of the states lies in shells that aren't named, such as most elements' outer s, or in no orbital, as between the atoms. Most metals' empty p shells aren't projected on, so their neighbours' counts and shares take in part of that weight.", "The d shell of La is wide enough to take in part of the neighbours' states, so its weight in the filled states and at the Fermi level can be too high.", "The f shell of La is empty in the free atom, so its count is mixed in from other states, and its weight in the filled states and at the Fermi level depends much on the projection.", "These states are calculated without spin–orbit coupling, which would split Ir 5d."], "structure": {"cell": {"a": 5.628, "c": 3.863}, "sites": [["La", "1a", 0, 0, 0], ["Ir", "3g", 0.5, 0, 0.5], ["Ga", "2c", "1/3", "2/3", 0]], "relaxed_in": "r²SCAN", "starting_structure": "a calculated one, made by putting other elements into a structure from the Materials Project or the Crystallography Open Database and relaxing it with the learned potential PET-OMat"}, "values": {"filled_shells": {"La 5d": {"electrons_per_atom": 2.0, "centre_eV": -2.85, "lower_mark_eV": -7.0, "upper_mark_eV": -0.5}, "La 4f": {"electrons_per_atom": 0.2, "centre_eV": -1.9, "lower_mark_eV": -4.5, "upper_mark_eV": -0.3}, "Ir 5d": {"electrons_per_atom": 8.0, "centre_eV": -2.6, "lower_mark_eV": -5.1, "upper_mark_eV": -0.8}, "Ga 4s": {"electrons_per_atom": 1.1, "centre_eV": -7.49, "lower_mark_eV": -9.5, "upper_mark_eV": -3.2}, "Ga 4p": {"electrons_per_atom": 2.2, "centre_eV": -3.95, "lower_mark_eV": -7.9, "upper_mark_eV": -1.1}}, "states_at_the_fermi_level_per_eV_per_atom": 0.56, "mean_states_per_eV_per_atom_in_ranges_from_the_fermi_level": {"−1.5 to 0 eV": 0.94, "−0.3 to 0 eV": 0.61, "0 to 0.3 eV": 0.46, "0 to 1.5 eV": 0.34}, "shares_at_the_fermi_level_percent": {"Ir 5d": 52, "Ga 4p": 19, "La 5d": 15, "La 4f": 2, "Ga 4s": 2, "the rest": 9}, "states_at_the_fermi_level_per_eV_per_atom_of_its_element": {"La 5d": 0.52, "La 4f": 0.084, "Ir 5d": 0.59, "Ga 4s": 0.033, "Ga 4p": 0.31}}, "ground_state": {"method": "r²SCAN", "program": "our DFT code", "energy_above_hull_meV_per_atom": 0, "magnetic_order": "none"}, "notes_on_the_results": {"notes": ["Within 1.5 eV of the Fermi level the density of states, per eV and atom and averaged over about 0.1 eV, is highest (1.43) at −1.05 eV. It stays above half of that from −2.63 to −0.58 eV, which reaches beyond those 1.5 eV. Within 1.5 eV of the Fermi level it is lowest (0.27) at +0.90 eV."]}, "run_times": {"this_property": ["Our DFT code, r²SCAN single point with density of states (6 atoms, 441 k-points, 3,332-point k-mesh for the density of states): 31 s on 4 vCPUs (AMD EPYC)."]}}